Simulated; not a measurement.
{"formula": "Ba8Au3N", "space_group": "C222", "property": "plasma frequency and Fermi velocity", "method": {"name": "r²SCAN", "program": "The DFT code and BoltzTraP2 26.3.1", "known_error": "In our tests on 28 metals, its plasma frequencies missed the measured ones by 13% in the median and were mostly too high, most of all in the magnets Fe and FeSn, at 1.7 and 2.6 times the measured."}, "notes": ["BoltzTraP2 interpolated the bands from 1199 irreducible k-points. The sums over the Fermi surface are at 300 K, without spin–orbit coupling. The plasma frequency is Drude's, unscreened. All electrons are taken to have one mean free path λ, which isn't calculated. Correlations that make electrons heavier are left out."], "values": {"plasma_frequency_eV": 1.18, "rms_fermi_velocity_1e5_m_per_s": 1.98, "resistivity_times_mean_free_path_1e-16_ohm_m2": 77.1, "lowest_plasma_frequency_eV": 0.96, "highest_plasma_frequency_eV": 1.32, "resistivity_times_mean_free_path_along_best_axis_1e-16_ohm_m2": 64.7, "resistivity_times_mean_free_path_along_worst_axis_1e-16_ohm_m2": 108}, "structure": {"cell": {"a": 9.142, "b": 13.134, "c": 9.175}, "sites": [["Ba", "4g", 0, 0.2484, 0], ["Ba", "4h", 0, 0.214, 0.5], ["Ba", "8l", 0.2168, 0.0016, 0.7169], ["Au", "2a", 0, 0, 0], ["Au", "4k", 0.25, 0.25, 0.7455], ["N", "2d", 0, 0, 0.5]], "relaxed_in": "r²SCAN", "starting_structure": "a calculated one from the Alexandria database"}, "ground_state": {"method": "r²SCAN", "program": "dft", "energy_above_hull_meV_per_atom": 40, "magnetic_order": "none"}, "notes_on_the_results": {"notes": ["The plasma frequency is 1.32 eV along a, 1.21 along c and 0.96 along b, with a root mean square of 1.18. On their own k-mesh, these sums have 0.62 states per eV and atom at the Fermi level.", "The resistivity times λ is 64.7 × 10⁻¹⁶ Ω m² along a, 70.4 along c and 108 along b, with a harmonic mean of 77.1."]}, "run_times": {"this_property": ["r²SCAN single point with band energies, 9 runs (12 atoms, 96 k-points): from 19 s (bands at 32 k-points) to 2.5 min (bands at 1,199 k-points) on 16 vCPUs (AMD EPYC), summing to 9.7 min.", "BoltzTraP2, band interpolation and Boltzmann transport, 5 runs (12 atoms, 7 bands): from 3 s (32 irreducible k-points) to 10 s (1,199 irreducible k-points) on 4 vCPUs (AMD EPYC), summing to 23 s.", "Together these used 2.6 vCPU-hours."]}}